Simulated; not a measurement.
{"formula": "Co2Mn3Cr3O16", "space_group": "Cm", "property": "electric field gradients and quadrupole couplings", "method": {"name": "r²SCAN+U (U = 2.3 eV on Co, 1.7 eV on Mn and 1 eV on Cr)", "program": "dft", "known_error": "In our tests on 74 crystals, none a known magnet or with a U, 83 quadrupole couplings lay typically 10% from the measured ones, but small ones can be far off, and in four salts with nearly degenerate d orbitals Fe's Mössbauer splittings were mostly 1.6 to 3 times too large."}, "notes": ["The gradients are for atoms at rest. Vzz is the tensor's principal value of largest size. A coupling is the size of eQVzz/h, for the isotope's tabulated quadrupole moment Q (Stone, IAEA, INDC(NDS)-0833, 2021). A site's number counts its element's sites in the structure's order.", "The gradients are those of the magnetic state, whose order, uneven filling of the orbitals or slight distortion can give a site a gradient or an asymmetry that the structure's symmetry forbids. Where it makes a site's atoms differ, the largest is given. An NQR line leaves out the hyperfine field of that order, which would split it.", "The remaining notes are on the crystal's structure and ground state.", "r²SCAN+U can choose the wrong magnetic order, or give one to a crystal that really has none."], "caution": "Some of these results are doubtful; see the notes after them.", "structure": {"cell": {"a": 9.849, "b": 5.683, "c": 8.542, "beta": 90.41}, "sites": [["Co", "2a", 0, 0, 0], ["Co", "2a", 0.3355, 0, 0.5025], ["Mn", "2a", 0.4959, 0, 0.2332], ["Mn", "4b", 0.0791, 0.2459, 0.7286], ["Cr", "2a", 0.8283, 0, 0.7188], ["Cr", "4b", 0.2458, 0.2536, 0.2204], ["O", "2a", 0.0011, 0, 0.612], ["O", "2a", 0.1445, 0, 0.8581], ["O", "2a", 0.1953, 0, 0.3593], ["O", "2a", 0.3332, 0, 0.1146], ["O", "2a", 0.4933, 0, 0.6185], ["O", "2a", 0.6622, 0, 0.8354], ["O", "2a", 0.6643, 0, 0.3389], ["O", "2a", 0.8393, 0, 0.1265], ["O", "4b", 0.0839, 0.2446, 0.1227], ["O", "4b", 0.2525, 0.2474, 0.6196], ["O", "4b", 0.405, 0.2167, 0.3615], ["O", "4b", 0.4266, 0.2867, 0.8576]], "relaxed_in": "r²SCAN+U (U = 2.3 eV on Co, 1.7 eV on Mn and 1 eV on Cr)", "starting_structure": "a calculated one from the Materials Project"}, "values": {"sites": {"Co1": {"Vzz_1e21_V_per_m2": 1.62, "asymmetry": 0.26, "Vzz_axis": "at 56° to its shortest bond (to O)", "isotope": "59Co", "quadrupole_coupling_size_MHz": 16.4, "highest_NQR_line_MHz": 3.49}, "Co2": {"Vzz_1e21_V_per_m2": 11.1, "asymmetry": 0.9, "Vzz_axis": "along c", "isotope": "59Co", "quadrupole_coupling_size_MHz": 113, "highest_NQR_line_MHz": 22.0}, "Mn1": {"Vzz_1e21_V_per_m2": -1.58, "asymmetry": 0.31, "isotope": "55Mn", "quadrupole_coupling_size_MHz": 12.6, "highest_NQR_line_MHz": 3.71}, "Mn2": {"Vzz_1e21_V_per_m2": -2.5, "asymmetry": 0.41, "isotope": "55Mn", "quadrupole_coupling_size_MHz": 20.0, "highest_NQR_line_MHz": 5.81}, "Cr1": {"Vzz_1e21_V_per_m2": -5.83, "asymmetry": 0.61, "isotope": "53Cr", "quadrupole_coupling_size_MHz": 21.2, "highest_NQR_line_MHz": 11.2}, "Cr2": {"Vzz_1e21_V_per_m2": 6.25, "asymmetry": 0.98, "isotope": "53Cr", "quadrupole_coupling_size_MHz": 22.7, "highest_NQR_line_MHz": 13.0}, "O1": {"Vzz_1e21_V_per_m2": -4.12, "asymmetry": 0.39, "isotope": "17O", "quadrupole_coupling_size_MHz": 2.55, "highest_NQR_line_MHz": 0.743}, "O2": {"Vzz_1e21_V_per_m2": -3.78, "asymmetry": 0.2, "isotope": "17O", "quadrupole_coupling_size_MHz": 2.34, "highest_NQR_line_MHz": 0.696}, "O3": {"Vzz_1e21_V_per_m2": 4.28, "asymmetry": 0.56, "isotope": "17O", "quadrupole_coupling_size_MHz": 2.65, "highest_NQR_line_MHz": 0.754}, "O4": {"Vzz_1e21_V_per_m2": 3.93, "asymmetry": 0.37, "isotope": "17O", "quadrupole_coupling_size_MHz": 2.43, "highest_NQR_line_MHz": 0.712}, "O5": {"Vzz_1e21_V_per_m2": -6.37, "asymmetry": 0.94, "isotope": "17O", "quadrupole_coupling_size_MHz": 3.94, "highest_NQR_line_MHz": 1.05}, "O6": {"Vzz_1e21_V_per_m2": -3.15, "asymmetry": 0.67, "isotope": "17O", "quadrupole_coupling_size_MHz": 1.95, "highest_NQR_line_MHz": 0.545}, "O7": {"Vzz_1e21_V_per_m2": 3.5, "asymmetry": 0.72, "isotope": "17O", "quadrupole_coupling_size_MHz": 2.16, "highest_NQR_line_MHz": 0.6}, "O8": {"Vzz_1e21_V_per_m2": -3.07, "asymmetry": 0.75, "isotope": "17O", "quadrupole_coupling_size_MHz": 1.9, "highest_NQR_line_MHz": 0.524}, "O9": {"Vzz_1e21_V_per_m2": -3.01, "asymmetry": 0.83, "isotope": "17O", "quadrupole_coupling_size_MHz": 1.86, "highest_NQR_line_MHz": 0.507}, "O10": {"Vzz_1e21_V_per_m2": 5.25, "asymmetry": 0.93, "isotope": "17O", "quadrupole_coupling_size_MHz": 3.25, "highest_NQR_line_MHz": 0.871}, "O11": {"Vzz_1e21_V_per_m2": -5.57, "asymmetry": 0.96, "isotope": "17O", "quadrupole_coupling_size_MHz": 3.44, "highest_NQR_line_MHz": 0.917}, "O12": {"Vzz_1e21_V_per_m2": -4.37, "asymmetry": 0.71, "isotope": "17O", "quadrupole_coupling_size_MHz": 2.71, "highest_NQR_line_MHz": 0.751}}}, "ground_state": {"method": "r²SCAN+U", "program": "dft", "energy_above_hull_meV_per_atom": 145, "magnetic_order": "ferrimagnetic", "kind_of_order_is_decided_in_this_method": false}, "notes_on_the_results": {"notes": ["By Löwdin's projections, Co1's d orbitals hold 7.24 electrons, and dxy + dx²−y² − (dxz + dyz)/2 − dz² is +0.08, with z along the axis of Vzz; Co2's d orbitals hold 7.09 electrons, and dxy + dx²−y² − (dxz + dyz)/2 − dz² is +0.37, with z along the axis of Vzz. These counts move charge from anions to cations, so they compare only between sites with like neighbours, and to about 0.03 electron. A positive imbalance makes Vzz more positive, but uneven p orbitals, which aren't counted, often outweigh it.", "At Mn1, Mn2, Cr1, Cr2, O1, O2, O3, O4, O5, O6, O7, O8, O9, O10, O11 and O12, a coarser mesh of k-points may change the gradient by up to a quarter, or by 0.04 × 10²¹ V/m² where it is small.", "Where the asymmetry is near 1, Vzz's sign and axis say little.", "The remaining notes are on the crystal's structure and ground state.", "The magnetic order is undecided, since the lowest states are too close to rank with confidence.", "The electrons with a U may settle in several states, and this is the lowest that a search found in this cell.", "The crystal comes out as a metal with its U, which suits insulators: a U favours moments, and an order of charges or orbitals that would open a gap can be missed."]}, "run_times": {"this_property": ["r²SCAN+U single point with electric field gradients, 2 runs (24 atoms, spin-polarised): 3.7 min (360 k-points) and 6.7 min (768 k-points) on 16 vCPUs (AMD EPYC).", "r²SCAN+U single point (24 atoms, 360 k-points, spin-polarised): 3.4 min on 16 vCPUs (AMD EPYC).", "Together these used 3.7 vCPU-hours."]}}